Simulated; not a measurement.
{"property": "how strain changes a point defect's energies", "host": "fcc Au", "formula": "Au", "defect": "Cr on a site of Au", "symbol": "Cr_Au", "method": "Plane-wave PAW DFT, in a supercell of 108 sites with 6×6×6 k-points, Methfessel–Paxton smearing of 0.2 eV and the defect's own symmetry, at 0 K and without vibrations, dispersion or spin–orbit coupling. It started on that site and was rattled and relaxed, and no other site was searched. PBEsol relaxed the atoms to 0.005 eV/Å without strain, and to 0.01 at each strain of the series. r²SCAN and RPBE each moved the atoms again, without strain. Each method has its own lattice and elastic constants, and its cutoff's middle is 390 eV in PBEsol, 570 eV in r²SCAN and 390 eV in RPBE. Each relaxed cell was searched for lower electronic states of that symmetry. A strained one starts from the unstrained structure and magnetic order, so another form may come lower under strain. Dipoles come from the stress less the perfect supercell's, averaged over the defect's own symmetry.", "known_error": "On about 4×4×4 k-points the main method (PBEsol, or RPBE in Fe, Co and Ni) missed 63 measured volumes of solutes and vacancies in elemental metals by just over 25% of their mean size on average, with every clear sign right, which narrowly fails a mark that was set beforehand. It was worst in iron and for both vacancies that were checked, whose contractions came out about twice the measured ones. No compound was checked. The series' departures from straight lines depend on the k-mesh, and are unsure.", "definitions": "Strain and stress are positive in tension. The conventional cell's a lies along x and its b in the plane of x and y, and tensors are listed as xx, yy, zz, yz, xz and xy. The elastic dipole is minus the formation energy's slope in the strain, with the atoms' chemical potentials fixed. The relaxation volume is that energy's slope in the pressure, where 1 Å³ is 6.24 meV/GPa. It's the crystal's change of volume at a fixed number of sites. An atom's listed neighbours are only its nearest, and may leave out bonds that are over about a tenth longer. Under biaxial strain the crystal is a film on the named plane with a free face, and under uniaxial stress a bar along the named direction with free sides, both by linear elasticity.", "notes": [], "host_crystal": {"space_group": "Fm-3m", "a_b_c_Å": {"PBEsol": [4.083, 4.083, 4.083], "r²SCAN": [4.124, 4.124, 4.124], "RPBE": [4.198, 4.198, 4.198]}, "volume_per_atom_Å3": {"PBEsol": 17.01, "r²SCAN": 17.54, "RPBE": 18.5}, "bulk_modulus_GPa": {"PBEsol": 175, "r²SCAN": 154, "RPBE": 121}, "elastic_constants_in_PBEsol_GPa": {"C11": 193, "C12": 166, "C44": 34}}, "structure_in_PBEsol": {"point_group_within_0.04_Å": "m-3m", "in_words": "One Cr has 12 Au at 2.85 Å, and lies on a site of Au, which in the perfect crystal has 12 neighbours at a mean 2.89 Å. The largest moments, in μB, are 3.53 on Cr.", "nearest_atoms_Å": ["Cr 0.00 0.00 0.00", "Au 2.02 2.02 0.00", "Au 2.02 0.00 2.02", "Au 2.02 0.00 -2.02", "Au -2.02 2.02 0.00", "Au -2.02 -2.02 0.00", "Au 0.00 -2.02 -2.02", "Au -2.02 0.00 2.02", "Au 0.00 2.02 2.02", "Au 0.00 -2.02 2.02", "Au 2.02 -2.02 0.00", "Au -2.02 0.00 -2.02", "Au 0.00 2.02 -2.02"]}, "change_in_the_cell's_moment_μB": {"PBEsol": 4.2, "r²SCAN": 4.3, "RPBE": 4.2}, "guest's_moment_μB": {"PBEsol": 3.5, "r²SCAN": 3.8, "RPBE": 3.8}, "Bader_charges_and_volumes_in_PBEsol": "Cr +0.99 e and 11.2 Å³", "elastic_dipole_eV": {"PBEsol": [-2.4, -2.4, -2.4, 0.0, 0.0, 0.0], "r²SCAN": [-1.7, -1.7, -1.7, 0.0, 0.0, 0.0], "RPBE": [-1.6, -1.6, -1.6, 0.0, 0.0, 0.0]}, "relaxation_volume_Å3": {"PBEsol": -2.2, "r²SCAN": -1.8, "RPBE": -2.2}, "slopes_of_the_formation_energy": {"meV_per_%_of_biaxial_strain": {"(1 1 1)": {"PBEsol": 15, "r²SCAN": 9, "RPBE": 10}}, "meV_per_%_of_strain_under_uniaxial_stress": {"[1 0 0]": {"PBEsol": 2, "r²SCAN": 1, "RPBE": 1}}}, "agreement_of_the_methods": "Each of the defect's volumes and slopes has 3 methods. Of the 2 that aren't close to zero, they agree on every sign, and their range is a median 27% of the largest size.", "series_in_PBEsol": {"hydrostatic_pressure": {"volume_change_%": [-1.5, 0.0, 1.5], "pressure_GPa": [2.75, 0.0, -2.5], "defect": {"change_in_formation_energy_meV": [-38, 0, 34], "mean_distance_from_Cr_to_its_12_nearest_Au_Å": [2.839, 2.853, 2.867]}}, "biaxial_strain_on_(1 1 1)": {"strain_%": [-2.0, -1.0, 0.0, 1.0, 2.0], "stress_GPa": [-4.1, -1.83, 0.0, 1.45, 2.59], "volume_change_per_unit_strain": 0.62, "defect": {"change_in_formation_energy_meV": [-42, -22, 0, 9, 24], "mean_distance_from_Cr_to_its_12_nearest_Au_Å": [2.841, 2.847, 2.853, 2.859, 2.864]}}, "uniaxial_stress_along_[1 0 0]": {"strain_%": [-1.0, 0.0, 1.0], "stress_GPa": [-0.35, 0.0, 0.42], "volume_change_per_unit_strain": 0.07, "defect": {"change_in_formation_energy_meV": [-2, 0, 1], "mean_distance_from_Cr_to_its_12_nearest_Au_Å": [2.852, 2.853, 2.854]}}}, "run_times": ["PBEsol relaxation, in the DFT code (108 atoms): 120 s on 32 vCPUs (Intel Xeon).", "PBEsol relaxation and search for lower states of the perfect supercell, in the DFT code (108 atoms): 96 s on 32 vCPUs (Intel Xeon).", "PBEsol relaxation and search for lower states, in the DFT code (108 atoms): 121 s on 32 vCPUs (AMD EPYC).", "PBEsol relaxations and searches for lower states under strain of the perfect supercell, in the DFT code, 3 runs (108 atoms): 174 to 736 s each on 32 vCPUs (AMD EPYC).", "PBEsol relaxations and searches for lower states under strain, in the DFT code, 3 runs (108 atoms): 297 to 2,887 s each on 32 vCPUs (AMD EPYC 9755, Intel Xeon).", "r²SCAN relaxation and search for lower states of the perfect supercell, in the DFT code (108 atoms): 191 s on 32 vCPUs (Intel Xeon).", "r²SCAN relaxation and search for lower states, in the DFT code (108 atoms): 224 s on 32 vCPUs (AMD EPYC).", "RPBE relaxation and search for lower states of the perfect supercell, in the DFT code (108 atoms): 80 s on 32 vCPUs (AMD EPYC).", "RPBE relaxation and search for lower states, in the DFT code (108 atoms): 109 s on 32 vCPUs (AMD EPYC)."]}